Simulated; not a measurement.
{"formula": "CaIn2O4", "space_group": "Cmcm", "property": "electric field gradients and quadrupole couplings", "method": {"name": "r²SCAN", "program": "dft", "known_error": "In our tests on 74 crystals, 83 quadrupole couplings of various elements lay typically 10% from the measured ones, and within 25% four times in five, though small ones can be far off."}, "notes": ["The gradients are for atoms at rest. Vzz is the tensor's principal value of largest size. A coupling is the size of eQVzz/h, for the isotope's tabulated quadrupole moment Q (Stone, IAEA, INDC(NDS)-0833, 2021). A site's number counts its element's sites in the structure's order.", "Spin–orbit coupling is left out, which can move the gradients at and beside In. In our tests it moved some heavy elements' by next to nothing, and Bi's in Bi₂Se₃ by over half.", "The remaining notes are on the crystal's structure and ground state.", "The gap of an oxide of Zn, Cd, In or tetravalent Sn in r²SCAN is often half the real one."], "caution": "The crystal's structure or ground state is in some doubt; see the notes after the results.", "values": {"sites": {"Ca": {"Vzz_1e21_V_per_m2": 3.5, "asymmetry": 0.52, "isotope": "43Ca", "quadrupole_coupling_size_MHz": 3.45, "highest_NQR_line_MHz": 0.719}, "In": {"Vzz_1e21_V_per_m2": -10.6, "asymmetry": 0.27, "Vzz_axis": "towards a neighbouring O", "isotope": "115In", "quadrupole_coupling_size_MHz": 197, "highest_NQR_line_MHz": 32.6}, "O1": {"Vzz_1e21_V_per_m2": -7.13, "asymmetry": 0.2, "isotope": "17O", "quadrupole_coupling_size_MHz": 4.42, "highest_NQR_line_MHz": 1.31}, "O2": {"Vzz_1e21_V_per_m2": 7.18, "asymmetry": 0.79, "isotope": "17O", "quadrupole_coupling_size_MHz": 4.45, "highest_NQR_line_MHz": 1.22}, "O3": {"Vzz_1e21_V_per_m2": -2.83, "asymmetry": 0.34, "isotope": "17O", "quadrupole_coupling_size_MHz": 1.75, "highest_NQR_line_MHz": 0.515}}}, "structure": {"cell": {"a": 3.201, "b": 10.573, "c": 10.459}, "sites": [["Ca", "4c", 0, 0.1118, 0.25], ["In", "8f", 0, 0.3659, 0.0725], ["O", "4a", 0, 0, 0], ["O", "4c", 0, 0.4568, 0.25], ["O", "8f", 0, 0.2727, 0.6125]], "relaxed_in": "r²SCAN", "starting_structure": "a guess, made by putting other elements into another crystal's structure, and relaxing or resizing it with learned potentials"}, "ground_state": {"method": "r²SCAN", "program": "dft", "energy_above_hull_meV_per_atom": 14, "magnetic_order": "none"}, "notes_on_the_results": {"notes": ["By Löwdin's projections, In's p orbital along the axis of Vzz holds 0.42 electrons, and the two across it 0.40 each on average. These counts move charge from anions to cations, so they compare only between sites with like neighbours, and to about 0.03 electron. In our tests an imbalance of under 0.2 electron followed the gradient poorly.", "The remaining notes are on the crystal's structure and ground state.", "The crystal lies 14 meV per atom above another structure of this formula, one built by analogy with a form of SrIn₂O₄, in space group Pnma."]}, "run_times": {"this_property": ["r²SCAN single point with electric field gradients (14 atoms, 240 k-points): 7 s on 4 vCPUs (AMD EPYC).", "r²SCAN single point (14 atoms, 240 k-points): 16 s on 4 vCPUs (AMD EPYC).", "Together these used 92 vCPU-seconds."]}}